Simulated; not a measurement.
{"formula": "Mg3Pd7Si4", "space_group": "C2/m", "property": "orbital make-up of the electronic states", "method": {"name": "r²SCAN, with Löwdin's projections of the states", "program": "our DFT code", "known_error": "In our tests on 61 crystals, our DFT code and VASP agreed within 0.05 eV on a centre and 1 point on a share nine times in ten, but another choice of orbitals often changes a share by 10 to 60% of itself, and typically moves a centre by 0.1 eV, or by 0.3 for an early metal's d and 0.7 for a metal's p."}, "notes": ["Our DFT code projects the states on free atoms' orbitals, made orthogonal by Löwdin's method, and our own script averages over energy, so counts and shares are approximate.", "A shell's centre is the mean energy of the middle 80% of its filled states, over all its element's atoms, and its marks are the means around their 10% and 90% points. Its count includes its share of the bonds, so a formally empty shell has one too.", "Energies are from the Fermi level, and states are counted down to −12 eV, or −17 for Si 3p. A shell may have gaps between its marks, so its centre is a mean and needn't be a level. Weight in a distant band can pull a mark far out, and the centre too.", "Densities of states are of both spins, and are converged to about 5%, except beside narrow peaks and in dips. Those at the Fermi level are averaged over about 0.1 eV, so beside a steep edge they take in its tail.", "The rest of the states lies in shells that aren't named, such as most elements' outer s, or in no orbital, as between the atoms. Most metals' empty p shells aren't projected on, so their neighbours' counts and shares take in part of that weight."], "structure": {"cell": {"a": 15.334, "b": 3.908, "c": 8.975, "beta": 125.35}, "sites": [["Mg", "2a", 0, 0, 0], ["Mg", "4i", 0.338, 0, 0.3332], ["Pd", "2c", 0, 0, 0.5], ["Pd", "4i", 0.1703, 0, 0.9183], ["Pd", "4i", 0.2972, 0, 0.643], ["Pd", "4i", 0.4911, 0, 0.2446], ["Si", "4i", 0.1097, 0, 0.386], ["Si", "4i", 0.3337, 0, 0.9334]], "relaxed_in": "r²SCAN", "starting_structure": "a calculated one from the Alexandria database"}, "values": {"filled_shells": {"Pd 4d": {"electrons_per_atom": 9.4, "centre_eV": -3.97, "lower_mark_eV": -5.9, "upper_mark_eV": -2.2}, "Si 3p": {"electrons_per_atom": 3.1, "centre_eV": -4.06, "lower_mark_eV": -6.4, "upper_mark_eV": -0.7}}, "states_at_the_fermi_level_per_eV_per_atom": 0.31, "mean_states_per_eV_per_atom_in_ranges_from_the_fermi_level": {"−1.5 to 0 eV": 0.33, "−0.3 to 0 eV": 0.31, "0 to 0.3 eV": 0.29, "0 to 1.5 eV": 0.35}, "shares_at_the_fermi_level_percent": {"Si 3p": 43, "Pd 4d": 30, "the rest": 27}, "states_at_the_fermi_level_per_eV_per_atom_of_its_element": {"Pd 4d": 0.18, "Si 3p": 0.48}}, "ground_state": {"method": "r²SCAN", "program": "our DFT code", "energy_above_hull_meV_per_atom": 49, "magnetic_order": "none"}, "notes_on_the_results": {"notes": ["Within 1.5 eV of the Fermi level the density of states, per eV and atom and averaged over about 0.1 eV, is highest (0.44) at +1.10 eV. Within 1.5 eV of the Fermi level it is lowest (0.28) at +0.15 eV."]}, "run_times": {"this_property": ["Our DFT code, r²SCAN single point with density of states (14 atoms, 10×10×10 k-mesh, 18×18×18 k-mesh for the density of states): 3.2 min on 16 vCPUs (AMD EPYC)."]}}